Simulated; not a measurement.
{"title": "an adsorbed RuO₂F taking F from the terrace, and leaving as RuO₂F₂, on Ru(0001) with 4 F on the cell's terrace", "sort": "a metal adatom's uptake of a ligand, and its desorption", "process": "chemical etching, by neutral molecules or atoms in a vacuum, with no ions, light or solvent", "equation": "*RuO₂F + *F → RuO₂F₂(g)", "notation": "A star marks an atom or group that is bound to the metal, and (g) one molecule in the gas. The adatom is written with every ligand that touches it, whether or not that also touches the terrace.", "surface": "Ru(0001), with one Ru adatom as *RuO₂F, and 4 further F on the terrace in each cell (4.0 per nm²). A learned potential relaxed 240 arrangements, and DFT 3 of the lowest that have just those ligands on the adatom, a further F near it and a whole terrace. The lowest that kept those ligands and the terrace in DFT is used, and another form may be lower.", "series": [{"series": "A metal's adatom takes a ligand from the terrace and desorbs (the element that it takes: F; the atoms of that element that it already has: 1; its other ligands, which are O atoms: 2; the atoms of that element on the cell's terrace: 4)", "what_changes": "the metal and its face", "here": "Ru on Ru(0001)"}, {"series": "A metal's adatom takes a ligand from the terrace and desorbs (the metal and its face: Ru on Ru(0001); the atoms of that element that it already has: 1; its other ligands, which are O atoms: 2; the atoms of that element on the cell's terrace: 4)", "what_changes": "the element that it takes", "here": "F"}, {"series": "A metal's adatom takes a ligand from the terrace and desorbs (the metal and its face: Ru on Ru(0001); the element that it takes: F; its other ligands, which are O atoms: 2; the atoms of that element on the cell's terrace: 4)", "what_changes": "the atoms of that element that it already has", "here": 1}, {"series": "A metal's adatom takes a ligand from the terrace and desorbs (the metal and its face: Ru on Ru(0001); the element that it takes: F; the atoms of that element that it already has: 1; the atoms of that element on the cell's terrace: 4)", "what_changes": "its other ligands, which are O atoms", "here": 2}, {"series": "A metal's adatom takes a ligand from the terrace and desorbs (the metal and its face: Ru on Ru(0001); the element that it takes: F; the atoms of that element that it already has: 1; its other ligands, which are O atoms: 2)", "what_changes": "the atoms of that element on the cell's terrace", "here": 4}], "method": {"slab": "The slab was cut from the bulk crystal, with 4 atomic layers. The lowest 2 are held at the bulk's places. For this record DFT relaxed all but the 32 held atoms of the slab's 72 (Ru₆₅O₂F₅), in a periodic cell of 10.79 by 10.79 Å at 120° (1.01 nm²) that is 22.5 Å high.", "dft": "Plane-wave PAW DFT, with a cutoff of 570 eV (around which the plane waves fade out), a 3×3 mesh of k-points shifted from Γ by 0.5 and 0.5 of a step, Gaussian smearing of 0.2 eV and a dipole correction. Each gas is one molecule in a box, at the same cutoff. Structures were converged on r²SCAN+rVV10's own forces, to 0.03 eV/Å unless a doubt says otherwise, by our optimiser, in which a learned potential only chooses the next point. Each energy is then a single point with a search for lower electronic states, magnetic ones included. The values in rev-vdW-DF2 and RPBE are such single points on r²SCAN+rVV10's structures, and not those methods' own minima or saddles. RPBE has no dispersion term, so can put a state that dispersion binds, as it does a large adsorbed molecule, far too high.", "search": "Paths were searched with the potential PET-MAD (PET-MAD-S 1.6, learned from r²SCAN without spin), with D3(BJ) added. From 4 choices of reacting atoms it relaxed 410 poses with the bonds half made, tried to climb from 67 of them to saddles, and drove the bonds from 40 other starts, and found 21 paths, repeats included. The choices were of these sorts: with F pulled along the terrace; with F pulled off the terrace. 2 of the lowest paths were then tried in DFT. The record gives the lowest, preferring those without side reactions. Each saddle has a negative curvature in DFT, and was followed down on both sides. A lower path, or another reaction altogether, may exist. Beside those counts, a second search from 71 new starts, with another learned potential, offered DFT one further path. The path that is given came from it. The path leaves out a move of over 1 Å on the terrace. So a learned potential tried 270 hops, turns and uptakes, in search of a whole route, with any minima that the terrace's symmetry or an exchange of like atoms relates taken as one. DFT sized 2 routes, by a few steps of relaxation at new minima, and across the proposed modes of new saddles.", "zero_point_terms": "They are harmonic, from the vibrations of 8 atoms at and around the reacting bonds, with all the others held.", "warnings": "The optimiser's points go through the program's interface for dynamics, which can warn of a trajectory's energy whenever the search jumps to an unrelated structure. A real change of electronic state at a given structure shows against its single point, and is then listed as a doubt."}, "known_errors": ["This sort of step hasn't been checked against measurements. In a related check of 14 measured bonds of H, O, Cl and I atoms to metals, r²SCAN+rVV10 overbound by a mean 12% (28% in the four with a halogen), where RPBE erred by 5%.", "In 25 such steps whose site and path were searched again, from other seeds and harder, the barrier moved by a mean 0.09 eV (16%). It fell by 0.1 to 0.2 eV in four, and rose by 0.1 to 0.5 eV in six. ", "Energies are electronic ones, extrapolated to no smearing, with no zero-point, thermal or entropy terms and no spin–orbit coupling. They hold for this slab and coverage, and the slab's size wasn't varied for this case.", "The adatom stands for one that a step edge, an ion or earlier etching has supplied, and the cost of making it isn't included. Real metals often etch through a thicker reacted layer, or as dimers and trimers, which weren't calculated."], "doubts": ["Some of these results are doubtful; see the notes after them."], "reacting_bonds": {"mechanism_searched": "The adatom binds one more F, which may also stay bound to the terrace. The path ends at the adsorbed RuO₂F₂, if that has a minimum, and the desorption is then given only as an energy.", "bonds_to_form": ["Ru65–F70"], "bonds_free_to_break_or_stay": ["Ru62–F70", "Ru50–F70"]}, "outcome": "One saddle was found on the path. The step's largest rise is from the surface before the step to the products apart. The barrier counts from before a move of 3.5 Å to the path's start, whose own saddle wasn't located. At the path's end the new ligand is on 1 terrace atom.", "values": [{"quantity": "barrier", "definition": "The energy of the saddle less that of the surface before the step. The path itself starts 0.62 eV above the latter, and no saddle between those two was converged.", "eV": {"r²SCAN+rVV10": 0.78, "rev-vdW-DF2": 0.77, "RPBE": 0.56}, "agreement": "The slab's 2 methods with dispersion span 0.01 eV, or 1% of r²SCAN+rVV10's value.", "zero_point_term_to_add_eV": {"r²SCAN+rVV10": -0.01}}, {"quantity": "reverse barrier", "definition": "The energy of the saddle less that of the path's end.", "eV": {"r²SCAN+rVV10": 0.3, "rev-vdW-DF2": 0.23, "RPBE": 0.17}, "agreement": "The slab's 2 methods with dispersion span 0.07 eV, or 23% of r²SCAN+rVV10's value.", "zero_point_term_to_add_eV": {"r²SCAN+rVV10": -0.02}}, {"quantity": "largest rise", "definition": "Each method's own largest rise from one state to a later one, between the reactants and the products, among the states that it calculated. In r²SCAN+rVV10 it's from the surface before the step to the products apart.", "eV": {"r²SCAN+rVV10": 5.53, "rev-vdW-DF2": 4.98, "RPBE": 3.32}, "agreement": "The slab's 2 methods with dispersion span 0.55 eV, or 10% of r²SCAN+rVV10's value.", "zero_point_term_to_add_eV": {"r²SCAN+rVV10": 0.0}}, {"quantity": "reaction energy", "definition": "The energy of the products apart less that of the surface before the step. It's negative where the step releases energy. The surface after is the lowest of 3 relaxed forms.", "eV": {"r²SCAN+rVV10": 5.53, "rev-vdW-DF2": 4.98, "RPBE": 3.32}, "agreement": "The slab's 2 methods with dispersion agree on the sign, and span 0.55 eV, or 10% of r²SCAN+rVV10's value. RPBE, without dispersion, has the same sign as r²SCAN+rVV10.", "zero_point_term_to_add_eV": {"r²SCAN+rVV10": 0.0}}, {"quantity": "reaction energy before anything leaves", "definition": "The energy of the path's end less that of the surface before the step. The path's end may not be the adsorbed product's lowest form.", "eV": {"r²SCAN+rVV10": 0.47, "rev-vdW-DF2": 0.54, "RPBE": 0.39}, "agreement": "The slab's 2 methods with dispersion agree on the sign, and span 0.07 eV, or 15% of r²SCAN+rVV10's value. RPBE, without dispersion, has the same sign as r²SCAN+rVV10.", "zero_point_term_to_add_eV": {"r²SCAN+rVV10": 0.01}}, {"quantity": "desorption energy of what leaves", "definition": "The energy of the products apart less that of the path's end. It includes the surface's relaxation afterwards, and no barrier to it was searched for. The path's end may not be the adsorbed product's lowest form.", "eV": {"r²SCAN+rVV10": 5.06, "rev-vdW-DF2": 4.44, "RPBE": 2.93}, "agreement": "The slab's 2 methods with dispersion agree on the sign, and span 0.62 eV, or 12% of r²SCAN+rVV10's value. RPBE, without dispersion, has the same sign as r²SCAN+rVV10.", "zero_point_term_to_add_eV": {"r²SCAN+rVV10": -0.01}}, {"quantity": "reaction energy to the lowest adsorbed product found", "definition": "The energy of the lowest adsorbed product of a separate search, to which no path was calculated, less that of the surface before the step. In it the adatom is on 3 terrace atoms, and has O at 1.87 Å (on 1 terrace atom), O at 1.99 Å (on 2 terrace atoms), F at 2.03 Å (on 1 terrace atom) and F at 2.12 Å (on 1 terrace atom). r²SCAN+rVV10 chose that product, and in RPBE the path's end is lower.", "eV": {"r²SCAN+rVV10": 0.29, "rev-vdW-DF2": 0.45}}, {"quantity": "desorption energy from the lowest adsorbed product found", "definition": "The energy of the products apart less that of this adsorbed product. No barrier to it was searched for. r²SCAN+rVV10 chose that product, and in RPBE the path's end is lower.", "eV": {"r²SCAN+rVV10": 5.24, "rev-vdW-DF2": 4.53, "RPBE": 2.75}, "agreement": "The slab's 2 methods with dispersion agree on the sign, and span 0.71 eV, or 14% of r²SCAN+rVV10's value. RPBE, without dispersion, has the same sign as r²SCAN+rVV10."}], "rate_constants": {"about": "log₁₀ of rates in s⁻¹ over one saddle at one site, by harmonic transition-state theory. Each takes its method's energies, and r²SCAN+rVV10's quantum vibrations of the atoms that the zero-point terms cover, with those under 50 cm⁻¹ raised to that. The spread is that of the methods with dispersion. It isn't the whole error, since tunnelling, other paths, anharmonic motion and the other atoms' entropy are left out. None is given where a barrier is too low for the theory, or from a molecule that the method binds by under 3kT. They haven't been checked against measurements, and aren't rates of growth or etching.", "tables": [{"of": "From the surface before the step over the saddle. The products lie above this saddle, so the whole step can be far slower.", "rates": [{"celsius": 25, "log10_per_second": {"r²SCAN+rVV10": 0.3, "rev-vdW-DF2": 0.5, "RPBE": 4.0}, "spread_in_decades": 0.2}, {"celsius": 250, "log10_per_second": {"r²SCAN+rVV10": 6.1, "rev-vdW-DF2": 6.1, "RPBE": 8.1}, "spread_in_decades": 0.0}, {"celsius": 600, "log10_per_second": {"r²SCAN+rVV10": 9.1, "rev-vdW-DF2": 9.1, "RPBE": 10.3}, "spread_in_decades": 0.0}]}, {"of": "Backwards from the path's end over the saddle.", "rates": [{"celsius": 25, "log10_per_second": {"r²SCAN+rVV10": 8.2, "rev-vdW-DF2": 9.4, "RPBE": 10.4}, "spread_in_decades": 1.2}, {"celsius": 250, "log10_per_second": {"r²SCAN+rVV10": 10.4, "rev-vdW-DF2": 11.1, "RPBE": 11.6}, "spread_in_decades": 0.7}, {"celsius": 600, "log10_per_second": {"r²SCAN+rVV10": 11.5, "rev-vdW-DF2": 12.0, "RPBE": 12.3}, "spread_in_decades": 0.5}]}]}, "notes": ["Where two minima follow each other on the path, the saddle between them wasn't located. They can differ in conformation or in bonding.", "In the surface after the step the other adsorbed F atoms are in the lowest arrangement that was relaxed for this record, so the energies to the gas include their rearranging.", "In rev-vdW-DF2 the atoms' moments differ much from r²SCAN+rVV10's in the path's end."], "states": {"about": "All of these are r²SCAN+rVV10's, unless a key names another method. An atom's number is its place in the cell, and a bonded neighbour is any atom within about 1.3 times the sum of the covalent radii, which at a saddle can be a mere contact. Energies count from the surface before the step, with any arriving gas far away. An imaginary wavenumber is from DFT's curvature along a direction that the optimiser's model gave, so its size is a lower limit. Atoms' moments are Hirshfeld's. Where a molecule has no bound empty level, its LUMO is a state of its box. A d band's centre is taken from 10 eV below the Fermi level to 5 eV above. The dipole is the whole cell's, and is positive where its positive end is on top.", "in_order": [{"state": "the surface before the step", "is": "a minimum", "energy_eV": 0.0, "lengths_Å": {"Ru65–F70": 5.15, "Ru62–F70": 2.13, "Ru50–F70": 2.14}, "bonded_neighbours_Å": {"Ru50": "F70 2.14, 9 Ru at 2.57 to 2.74", "Ru62": "F70 2.13, 9 Ru at 2.56 to 2.76", "Ru65": "F68 1.86, O66 2.03, O67 2.03, Ru58 2.26, Ru59 2.52, Ru54 2.52", "F70": "Ru62 2.13, Ru50 2.14"}, "bader_charges_e": {"Ru50": 0.21, "Ru62": 0.22, "Ru65": 1.0, "F70": -0.64}, "work_function_eV": 6.53, "d_band_centres_from_the_fermi_level_eV": {"Ru50": -1.74, "Ru62": -1.75, "Ru65": -1.71}, "dipole_e_Å": -0.79}, {"state": "the path's start", "is": "a minimum", "energy_eV": 0.62, "lengths_Å": {"Ru65–F70": 4.19, "Ru62–F70": 3.78, "Ru50–F70": 2.13}, "other_bonds_since_the_reactants": "Ru55–F70, Ru58–O66 and Ru62–Ru65 formed, and Ru53–O66, Ru54–Ru65, Ru54–O66, Ru58–Ru65, Ru59–Ru65 and Ru59–O67 parted"}, {"state": "intermediate 1", "is": "a minimum", "energy_eV": 0.62, "lengths_Å": {"Ru65–F70": 3.81, "Ru62–F70": 3.5, "Ru50–F70": 2.22}, "other_bonds_since_the_reactants": "Ru51–F70, Ru53–F69, Ru55–F70, Ru58–O66 and Ru62–Ru65 formed, and Ru51–F69, Ru53–O66, Ru54–Ru65, Ru54–O66, Ru58–Ru65, Ru59–Ru65 and Ru59–O67 parted"}, {"state": "the saddle", "is": "a saddle", "energy_eV": 0.78, "lengths_Å": {"Ru65–F70": 2.71, "Ru62–F70": 2.92, "Ru50–F70": 2.46}, "angles_deg": {"Ru62–F70–Ru65": 50, "Ru50–F70–Ru65": 105}, "imaginary_wavenumber_per_cm": 113, "bonded_neighbours_Å": {"Ru50": "9 Ru at 2.58 to 2.76", "Ru62": "10 Ru at 2.41 to 2.77", "Ru65": "O67 1.81, O66 1.82, F68 1.84, Ru62 2.41, Ru63 2.84, Ru58 2.93", "F70": "Ru51 2.07"}, "bader_charges_e": {"Ru50": 0.12, "Ru62": 0.01, "Ru65": 1.44, "F70": -0.67}, "moments_muB": {"cell": 0.55, "Ru50": 0.0, "Ru62": 0.04, "Ru65": 0.48, "F70": 0.0}, "work_function_eV": 6.17, "dipole_e_Å": -0.59, "other_bonds_since_the_reactants": "Ru51–F70, Ru53–F69 and Ru58–O66 formed, and Ru51–F69, Ru53–O66, Ru54–Ru65, Ru54–O66, Ru58–Ru65, Ru59–Ru65 and Ru59–O67 parted"}, {"state": "the path's end", "is": "a minimum", "energy_eV": 0.47, "lengths_Å": {"Ru65–F70": 2.13, "Ru62–F70": 3.15, "Ru50–F70": 3.3}, "bonded_neighbours_Å": {"Ru50": "9 Ru at 2.55 to 2.72", "Ru62": "10 Ru at 2.47 to 2.79", "Ru65": "O67 1.85, O66 1.86, F68 1.86, F70 2.13, Ru62 2.47, Ru63 2.67, Ru58 3.05", "F70": "Ru51 2.08, Ru65 2.13"}, "bader_charges_e": {"Ru50": 0.03, "Ru62": 0.02, "Ru65": 1.5, "F70": -0.66}, "moments_muB": {"cell": 0.93, "Ru50": -0.01, "Ru62": 0.03, "Ru65": 1.0, "F70": 0.02}, "work_function_eV": 6.27, "dipole_e_Å": -0.64, "other_bonds_since_the_reactants": "Ru51–F70, Ru53–F69, Ru58–O66, Ru61–F71, Ru62–Ru65 and Ru63–Ru65 formed, and Ru51–F69, Ru53–O66, Ru54–Ru65, Ru54–O66, Ru58–Ru65, Ru59–Ru65 and Ru59–O67 parted"}, {"state": "the surface after the step", "is": "a minimum", "bonded_neighbours_Å": {"Ru50": "F72 2.26, 9 Ru at 2.57 to 2.72", "Ru62": "9 Ru at 2.56 to 2.72"}, "bader_charges_e": {"Ru50": 0.13, "Ru62": -0.04}, "work_function_eV": 5.48, "dipole_e_Å": -0.19}, {"state": "the leaving gas", "is": "a molecule of RuO₂F₂", "lengths_Å": {"Ru65–F70": 1.85}, "bonded_neighbours_Å": {"Ru65": "O67 1.66, O66 1.66, F68 1.85, F70 1.85", "F70": "Ru65 1.85"}, "bader_charges_e": {"Ru65": 2.23, "F70": -0.52}, "homo_lumo_gap_eV": {"r²SCAN+rVV10": 1.16}}]}, "structures": {"about": "Positions in Å of the reacting groups and the atoms that hold them, with the vacuum along +z. The minima and saddles are r²SCAN+rVV10's. The slab is periodic in its plane, so two bonded atoms may be printed a cell apart.", "the path's start": "Ru50 10.81 3.18 12.32; Ru51 9.44 5.48 12.25; Ru55 12.15 5.40 12.30; Ru58 5.35 3.09 12.36; Ru62 8.14 3.09 12.34; Ru63 6.72 5.50 12.35; Ru65 7.17 3.66 14.49; O66 5.55 2.89 14.30; O67 6.96 5.45 14.29; F68 8.24 3.04 15.86; F70 11.27 4.40 14.00", "the saddle": "Ru50 10.76 3.16 12.32; Ru51 9.48 5.42 12.27; Ru55 12.17 5.45 12.29; Ru58 5.35 3.10 12.38; Ru62 8.12 3.10 12.28; Ru63 6.74 5.50 12.36; Ru65 7.32 3.69 14.47; O66 5.66 2.96 14.30; O67 7.02 5.46 14.29; F68 8.22 2.76 15.79; F70 9.85 4.57 14.12", "the path's end": "Ru50 10.81 3.13 12.30; Ru51 9.46 5.43 12.32; Ru55 12.15 5.44 12.30; Ru58 5.38 3.10 12.42; Ru62 8.12 3.12 12.27; Ru63 6.73 5.53 12.36; Ru65 7.44 4.04 14.46; O66 5.87 3.05 14.27; O67 6.62 5.68 14.26; F68 8.30 2.92 15.66; F70 9.25 5.16 14.37"}, "notes_on_the_results": {"doubts": ["The path's start lies 0.62 eV above the surface before the step. No path up to it was converged, so a higher saddle may lie there.", "The single point of the lowest adsorbed product has a force of 0.39 eV/Å, where the run that made its structure had 0.03. That run had no spin, and the single point has moments.", "A lower electronic state turned up at the path's end, and was relaxed there. The path itself was followed in a higher one.", "The single point of the path's start has a force of 0.10 eV/Å, where the run that made its structure had 0.02. That run had no spin, and the single point has moments.", "The single point of intermediate 1 has a force of 0.10 eV/Å, where the run that made its structure had 0.01. That run had no spin, and the single point has moments.", "The single point of the saddle has a force of 0.13 eV/Å, where the run that made its structure had 0.02. That run had no spin, and the single point has moments."]}, "run_times": ["search for an adatom's site with the learned potential PET-MAD and D3(BJ), 2 runs (72 atoms): 496 to 848 s each on 16 vCPUs (AMD EPYC, Intel Xeon).", "r²SCAN+rVV10 relaxation, with the learned potential PET-MAD choosing the steps, 13 runs (67 to 72 atoms): 140 to 1,397 s each on 16 vCPUs (AMD EPYC, AMD EPYC 9755, Intel Xeon).", "r²SCAN+rVV10 single point, with a search for lower electronic states, 15 runs (67 to 72 atoms): 699 to 2,991 s each on 16 vCPUs (AMD EPYC, Intel Xeon, Intel Xeon 6975P-C).", "r²SCAN+rVV10 relaxations of a molecule in the DFT code, from several shapes and spins (5 atoms): 1,783 s on 8 vCPUs (Intel Xeon).", "starts for a second search with the learned potential PET-MAD and D3(BJ), 2 runs (72 atoms): 314 to 553 s each on 8 vCPUs (AMD EPYC).", "searches for saddles and their ends with a learned potential, and not DFT, 7 runs (72 atoms): 16 to 169 s each on one shared H100.", "single points on a second search's paths with the learned potential PET-MAD and D3(BJ), 2 runs (72 atoms): 31 to 71 s each on 4 vCPUs (AMD EPYC).", "search for the step's paths with the learned potential PET-MAD and D3(BJ), 2 runs (72 atoms): 1,413 to 2,431 s each on 16 vCPUs (AMD EPYC, Intel Xeon).", "r²SCAN+rVV10 search for saddles and their ends in the DFT code, with the learned potential PET-MAD choosing the steps (72 atoms): 12,606 s on 16 vCPUs (Intel Xeon).", "relaxations with the learned potential PET-MAD and D3(BJ) (67 atoms): 352 s on 8 vCPUs (AMD EPYC).", "r²SCAN+rVV10 relaxation of a molecule in the DFT code, with the learned potential PET-MAD choosing the steps, 2 runs (5 atoms): 22 to 41 s each on 8 vCPUs (AMD EPYC, AMD EPYC 9755).", "r²SCAN+rVV10 single point of a molecule in the DFT code, with a search for lower electronic states, 2 runs (5 atoms): 61 to 110 s each on 8 vCPUs (AMD EPYC, AMD EPYC 9755).", "rev-vdW-DF2 single point of a molecule in the DFT code, with a search for lower electronic states (5 atoms): 60 s on 8 vCPUs (Intel Xeon).", "RPBE single point of a molecule in the DFT code, with a search for lower electronic states (5 atoms): 37 s on 8 vCPUs (AMD EPYC 9755).", "rev-vdW-DF2 single point, with a search for lower electronic states, 2 runs (72 atoms): 299 to 684 s each on 16 vCPUs (AMD EPYC, AMD EPYC 9755).", "RPBE single point, with a search for lower electronic states, 2 runs (72 atoms): 443 to 825 s each on 16 vCPUs (Intel Xeon, Intel Xeon 6975P-C).", "rev-vdW-DF2 single points on 3 structures in the DFT code, with a search for lower electronic states (72 atoms): 1,356 s on 16 vCPUs (Intel Xeon 6975P-C).", "RPBE single points on 3 structures in the DFT code, with a search for lower electronic states (72 atoms): 1,233 s on 16 vCPUs (Intel Xeon 6975P-C).", "r²SCAN+rVV10 force constants by finite differences in the DFT code, 4 runs (67 to 72 atoms): 1,007 to 7,468 s each on 16 vCPUs (AMD EPYC 9755).", "r²SCAN+rVV10 force constants by finite differences in the DFT code (5 atoms): 172 s on 8 vCPUs (Intel Xeon).", "relaxations with a learned potential, and not DFT (72 atoms): 1 s on one shared H100.", "r²SCAN+rVV10 rough relaxation of a proposed saddle across its mode in the DFT code, with the learned potential PET-MAD choosing the steps, 10 runs (72 atoms): 136 to 391 s each on 16 vCPUs (AMD EPYC 9755, Intel Xeon, Intel Xeon 6975P-C, Intel Xeon Platinum 8488C).", "r²SCAN+rVV10 rough relaxation of a proposed minimum in the DFT code, with the learned potential PET-MAD choosing the steps, 8 runs (72 atoms): 171 to 446 s each on 16 vCPUs (AMD EPYC 9755)."]}